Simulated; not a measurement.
{"formula": "SrNi2Fe2O7", "space_group": "I4/mmm", "property": "band gap", "method": {"name": "HSE06, without phonons or spin–orbit coupling", "program": "dft", "known_error": "In our tests HSE06 left no gap in two magnets that are measured to have one of about 1 eV or more."}, "notes": ["The calculation keeps the crystal's symmetry, so it could miss a gap that needs orbitals or charges to order, or atoms to pair.", "The remaining notes are on the crystal's structure and ground state.", "r²SCAN+U can choose the wrong magnetic order, or give one to a crystal that really has none."], "caution": "The crystal's structure or ground state is in some doubt; see the notes after the results.", "structure": {"cell": {"a": 4.025, "c": 15.767}, "sites": [["Sr", "2a", 0, 0, 0], ["Ni", "4d", 0, 0.5, 0.25], ["Fe", "4e", 0, 0, 0.3832], ["O", "2b", 0, 0, 0.5], ["O", "4e", 0, 0, 0.2601], ["O", "8g", 0, 0.5, 0.1229]], "relaxed_in": "r²SCAN+U (U = 2.4 eV on Ni and 2.5 eV on Fe)", "starting_structure": "a calculated one from the Alexandria database"}, "values": {"band_gap_eV": 0.0, "sizes_of_the_largest_moments_within_atomic_spheres_μB": {"Fe": 3.62, "Ni": 1.47, "O": 0.1}}, "ground_state": {"method": "r²SCAN+U", "program": "dft", "energy_above_hull_meV_per_atom": 90, "band_gap_eV": 0.0, "magnetic_order": "antiferromagnetic"}, "notes_on_the_results": {"notes": ["The remaining notes are on the crystal's structure and ground state.", "In its magnetic order, a distortion strains the crystal by up to 2.6% and shifts atoms by up to 0.06 Å, which is averaged out in the structure that is given.", "The crystal comes out as a metal with its U, which suits insulators: a U favours moments, and an order of charges or orbitals that would open a gap can be missed."]}, "run_times": {"this_property": ["HSE06 single point with band energies (24 atoms, 80 k-points, bands at 10 k-points, spin-polarised): 3.0 min on 16 vCPUs (AMD EPYC).", "HSE06 single point with band energies (24 atoms, 80 k-points, bands at 10 k-points, spin-polarised): 1.8 min on 32 vCPUs (AMD EPYC).", "PBEsol+U single point, 2 runs (24 atoms, 10 k-points, spin-polarised): 10 to 13 s each on 4 vCPUs (AMD EPYC).", "PBEsol+U search for the lowest filling of the orbitals (24 atoms, 10 k-points, spin-polarised, light settings): 10 s on 4 vCPUs (AMD EPYC).", "Together these used 1.8 vCPU-hours."]}}